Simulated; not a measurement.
{"formula": "ScCoIr2B", "space_group": "P4/mmm", "property": "electric field gradients and quadrupole couplings", "method": {"name": "r²SCAN", "program": "dft", "known_error": "These runs use the DFT code's usual PAW data, as the ground state did."}, "notes": ["The gradients are for atoms at rest. Vzz is the tensor's principal value of largest size. A coupling is the size of eQVzz/h, for the isotope's tabulated quadrupole moment Q (Stone, IAEA, INDC(NDS)-0833, 2021).", "Spin–orbit coupling is left out, which can move the gradients at and beside Ir. In our tests it moved some heavy elements' by next to nothing, and Bi's in Bi₂Se₃ by over half.", "The gradients are those of the magnetic state, whose order, uneven filling of the orbitals or slight distortion can give a site a gradient or an asymmetry that the structure's symmetry forbids. Where it makes a site's atoms differ, the largest is given. An NQR line leaves out the hyperfine field of that order, which would split it.", "The remaining notes are on the crystal's structure and ground state.", "r²SCAN puts the magnetic metals Cr, Fe and Co too low in energy beside many of their compounds, so one that has been made can seem unstable, most of all where that element is among its competing phases.", "r²SCAN can give a metal moments that are too large, or that the real one lacks, and can choose the wrong order."], "caution": "Some of these results are doubtful; see the notes after them.", "structure": {"cell": {"a": 4.095, "c": 3.973}, "sites": [["Sc", "1a", 0, 0, 0], ["Co", "1c", 0.5, 0.5, 0], ["Ir", "2e", 0, 0.5, 0.5], ["B", "1d", 0.5, 0.5, 0.5]], "relaxed_in": "r²SCAN", "starting_structure": "a calculated one from the Alexandria database"}, "values": {"sites": {"Sc": {"Vzz_1e21_V_per_m2": -1.93, "asymmetry": 0.0, "isotope": "45Sc", "quadrupole_coupling_size_MHz": 10.3, "highest_NQR_line_MHz": 2.2}, "Co": {"Vzz_1e21_V_per_m2": -4.31, "asymmetry": 0.0, "isotope": "59Co", "quadrupole_coupling_size_MHz": 43.8, "highest_NQR_line_MHz": 9.38}, "Ir": {"Vzz_1e21_V_per_m2": -19.1, "asymmetry": 0.3, "Vzz_axis": "at right angles to c (towards a neighbouring B)", "isotope": "191Ir", "quadrupole_coupling_size_MHz": 377, "highest_NQR_line_MHz": 191}, "B": {"Vzz_1e21_V_per_m2": 0.46, "asymmetry": 0.0, "isotope": "11B", "quadrupole_coupling_size_MHz": 0.452, "highest_NQR_line_MHz": 0.226}}}, "ground_state": {"method": "r²SCAN", "program": "dft", "energy_above_hull_meV_per_atom": 92, "magnetic_order": "ferromagnetic"}, "notes_on_the_results": {"notes": ["By Löwdin's projections in the DFT code, Ir's d orbitals hold 8.00 electrons, and dxy + dx²−y² − (dxz + dyz)/2 − dz² is +0.39, with z along the axis of Vzz. These counts move charge from anions to cations, so they compare only between sites with like neighbours, and to about 0.03 electron. A positive imbalance makes Vzz more positive, but uneven p orbitals, which aren't counted, often outweigh it.", "The gradient at Ir is less sure than the known error says.", "At Sc, Co and B, a coarser mesh of k-points may change the gradient by up to a quarter, or by 0.04 × 10²¹ V/m² where it is small."]}, "run_times": {"this_property": ["r²SCAN single point with electric field gradients (5 atoms, 5,600 k-points, spin-polarised): 93 s on 4 vCPUs (Intel Xeon).", "r²SCAN single point with electric field gradients on a coarser k-mesh as a check (5 atoms, 2,662 k-points, spin-polarised): 69 s on 4 vCPUs (Intel Xeon).", "r²SCAN single point (5 atoms, 1,792 k-points, spin-polarised): 46 s on 4 vCPUs (AMD EPYC).", "Together these used 14 vCPU-minutes."]}}